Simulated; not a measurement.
{"formula": "Zr4Ta2C5", "space_group": "C2/m", "property": "vacancy", "of": {"defect": "Ta vacancy", "ends_as": "Zr on Ta's site beside a vacancy of Zr", "charge": 0}, "method": {"name": "r²SCAN supercell, relaxed in a fixed cell", "program": "dft", "known_error": "In 25 pure metals the vacancy's energy was 0.3 eV from the measured one on average and up to 1.1 eV off; no alloy or metallic compound was checked, and of magnetic compounds only two oxides, whose O vacancies were 0.3 and 0.9 eV too high."}, "notes": ["It is in a supercell of 55 atoms that repeats every 9.4 Å.", "In the compound the chemical potential of Ta is at most its element's, and wherever it is lower, the vacancy costs less by as much.", "The values leave out spin–orbit coupling."], "structure": {"cell": {"a": 5.711, "b": 9.749, "c": 5.692, "beta": 110.96}, "sites": [["Zr", "8j", 0.246, 0.1752, 0.2504], ["Ta", "4i", 0.2295, 0, 0.7725], ["C", "2a", 0, 0, 0], ["C", "4g", 0, 0.3395, 0], ["C", "4h", 0, 0.1579, 0.5]], "relaxed_in": "r²SCAN", "starting_structure": "a calculated one, made by putting other elements into a structure from the Materials Project or the Crystallography Open Database and relaxing it with the learned potential PET-OMat"}, "values": {"formation_energy_with_its_atom_put_in_its_element_eV": 5.68, "the_same_with_no_atom_moved_eV": 7.49, "element_as": "bcc Ta (space group Im-3m)", "change_of_net_moment_muB": 0.0}, "ground_state": {"method": "r²SCAN", "program": "dft", "energy_above_hull_meV_per_atom": 0, "magnetic_order": "none"}, "notes_on_the_results": {"notes": ["Relaxing moves the nearest atoms: 5 C by 0.06 Å outwards on average. One Zr atom moves into the empty site and leaves its own, so the defect is an antisite beside a vacancy of Zr. The distances that shorten by 0.4 Å or more, to under 3.6 Å, are 1 C–Zr from 3.96 to 2.27 Å, 2 Zr–Zr from 5.65 to 3.25 Å, 2 C–Zr from 4.99 to 2.35 Å, 1 Zr–Zr from 6.33 to 3.27 Å, 2 Ta–Zr from 4.53 to 3.28 Å and 2 Zr–Zr from 5.64 to 3.44 Å.", "A learned potential (PET-OMat) gave DFT its first guess, and found no other low minimum by pushing the atoms around this vacancy. The potential also relaxed nearby atoms of other elements into the empty site. Only its lowest result was a further starting structure for DFT, with one Zr moved in from 3.2 Å away. That led to the lowest form. No run began with a new bond between the anions around the site that the Zr left, which might lower the form with the moved Zr. A form with the site still empty could persist behind a barrier, which wasn't calculated. Such a search can miss a still lower form. Also relaxed: the same site from its first guess, 0.82 eV higher (its largest move is C's 0.19 Å)."]}, "run_times": {"this_property": ["The learned potential PET-OMat, relaxations of a supercell with a vacancy (54 atoms, 1 defect position): 32 s on 16 vCPUs (AMD EPYC).", "r²SCAN relaxation in a fixed cell (54 atoms, 24 k-points, 6 steps): 36 s on 16 vCPUs (AMD EPYC).", "r²SCAN single point, 5 runs: from 28 s (54 atoms, 24 k-points) to 1.9 min (54 atoms, 192 k-points) on 16 vCPUs (AMD EPYC), summing to 4.4 min.", "r²SCAN single point (11 atoms, 120 k-points): 20 s on 4 vCPUs (AMD EPYC).", "r²SCAN relaxation in a fixed cell, 2 runs (24 k-points): 79 s (54 atoms, 6 steps) and 92 s (55 atoms, 4 steps) on 16 vCPUs (Intel Xeon).", "r²SCAN single point, 2 runs (54 atoms, 24 k-points, spin-polarised): 6.6 to 12 min each on 4 vCPUs (Intel Xeon).", "r²SCAN single point (54 atoms, 192 k-points): 9.4 min on 16 vCPUs (Intel Xeon).", "Together these used 6.0 vCPU-hours.", "Its runs, timed or not, include those on the perfect crystal, but not any shared ones behind its element's energy.", "Besides those, the learned potential PET-OMat, relaxations with an atom of another element moved into the empty site: 11 min on 16 vCPUs (AMD EPYC), for 64 vacancies at once."]}}